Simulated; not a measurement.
{"formula": "Ba5Ti2As6", "space_group": "Pbam", "property": "spin–orbit splittings at the band edges", "method": {"name": "r²SCAN with spin–orbit coupling", "program": "dft", "known_error": "In our tests on 11 semiconductors with no atom heavier than tellurium, r²SCAN's split-off energies were typically 5% under the measured ones (in Carrier and Wei, arXiv:cond-mat/0403409), while its gaps are usually too narrow, and its spin splittings have had only one test against measurement (Sakano et al., arXiv:1205.3005)."}, "notes": ["The bands, and so the gap, were made self-consistent with spin–orbit coupling, with no atom moved.", "The crystal has an inversion, which with time reversal keeps every level twofold, so no band's spins are split.", "Coordinates of k are in the reciprocal axes of the conventional cell."], "caution": "The crystal's structure or ground state is in some doubt; see the notes after the results.", "structure": {"cell": {"a": 12.663, "b": 14.976, "c": 4.363}, "sites": [["Ba", "2a", 0, 0, 0], ["Ba", "4g", 0.0764, 0.2462, 0], ["Ba", "4g", 0.1629, 0.4995, 0], ["Ti", "4h", 0.1761, 0.7103, 0.5], ["As", "4g", 0.1746, 0.8026, 0], ["As", "4h", 0.0195, 0.6193, 0.5], ["As", "4h", 0.1731, 0.1006, 0.5]], "relaxed_in": "r²SCAN+rVV10", "starting_structure": "a calculated one from the Alexandria database"}, "values": {"r²SCAN_gap_without_the_coupling_eV": 0.58, "r²SCAN_gap_with_the_coupling_eV": 0.57, "valence_top_at": "Γ", "conduction_bottom_at": "zone-boundary point k = (0, 0, 0.5)", "valence_spin_splitting_meV": 0, "valence_spin_splitting_coefficient_α_eV_Å": 0, "conduction_spin_splitting_meV": 0, "conduction_spin_splitting_coefficient_α_eV_Å": 0}, "ground_state": {"method": "r²SCAN+rVV10", "program": "dft", "energy_above_hull_meV_per_atom": 78, "magnetic_order": "none"}, "notes_on_the_results": {"notes": ["Without the coupling, neither edge is a threefold level that lies clear of the other bands, so no split-off energy is given.", "The remaining notes are on the crystal's structure and ground state.", "At its size, the gap in r²SCAN+rVV10 is typically 20 to 40% too narrow, by our tests, and can be under half the real one."]}, "run_times": {"this_property": ["r²SCAN single point (26 atoms, 12 k-points): 27 s on 4 vCPUs (Intel Xeon).", "r²SCAN single point (26 atoms, 60 k-points): 33 s on 16 vCPUs (Intel Xeon).", "r²SCAN single point with band energies, 3 runs (26 atoms, 32 k-points): from 26 s (bands at 16 k-points) to 55 s (bands at 71 k-points) on 16 vCPUs (Intel Xeon), summing to 1.9 min.", "r²SCAN+SOC single point with band energies (26 atoms, 20 k-points, with a search for the band edges over many further k-points): 52 s on 16 vCPUs (Intel Xeon).", "Together these used 55 vCPU-minutes."]}}